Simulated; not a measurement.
{"formula": "MnCm6Si2S14", "space_group": "P3", "property": "magnetic ordering temperature, exchange couplings and magnons", "method": {"name": "r²SCAN linear response, with a classical Monte Carlo", "program": "The DFT code and UppASD 6.0.2", "known_error": "On insulators it came within a fifth of the measured ordering temperature for 10 of 16 in our first test, but within a quarter for only 3 of 11 in a second, where it gave 0.5 to 5 times the measured one."}, "notes": ["The spins are turned slightly, with all the electrons free to relax, and the energy is mapped on E = −Σ J e·e over pairs of unit vectors, so a positive J favours parallel spins.", "The response is on a k-mesh of 18 points, with 472 empty bands and a smearing of 0.05 eV.", "The Curie–Weiss temperature is much rougher than an ordering temperature, and can have the wrong sign where couplings compete.", "For Cr, Mn, Fe and Ni, r²SCAN's couplings are about 1.1 to 1.7 times too strong (judging by Alaei et al., arXiv:2504.15764). Classical spins order too low, which partly hides that in the temperature.", "An element's sites are numbered as they come in the structure.", "The remaining notes are on the crystal's structure and ground state.", "Nearly all the compounds of Cm from which the hull is built are copies of like elements' compounds, so a missing competing phase is likelier than usual.", "r²SCAN can choose the wrong magnetic order, or give one to a crystal that really has none."], "caution": "The crystal's structure or ground state is in some doubt; see the notes after the results.", "values": {"neel_temperature_K": null}, "structure": {"cell": {"a": 10.06, "c": 5.696}, "sites": [["Mn", "1a", 0, 0, 0.0067], ["Cm", "3d", 0.1254, 0.3571, 0.2434], ["Cm", "3d", 0.3568, 0.2312, 0.7374], ["Si", "1b", "1/3", "2/3", 0.6573], ["Si", "1c", "2/3", "1/3", 0.1492], ["S", "1b", "1/3", "2/3", 0.0246], ["S", "1c", "2/3", "1/3", 0.5171], ["S", "3d", 0.0882, 0.2472, 0.7707], ["S", "3d", 0.1105, 0.5877, 0.5119], ["S", "3d", 0.247, 0.1612, 0.2513], ["S", "3d", 0.5228, 0.1102, 0.0055]], "relaxed_in": "r²SCAN", "starting_structure": "a guess, made by putting other elements into another crystal's structure, with its cell estimated from like compounds, by learned potentials and a fit to DFT's volumes"}, "ground_state": {"method": "r²SCAN", "program": "dft", "energy_above_hull_meV_per_atom": 0, "magnetic_order": "antiferromagnetic"}, "notes_on_the_results": {"notes": ["Because of the f moments of Cm, none of the figures below is given as a value.", "In this calculation it is an insulator. Its spins are Mn 4.79, Cm1 6.96 and Cm2 6.96 μB, as the DFT code shares out the whole cell's spin among its atoms, which gives them much of what they induce around them. Spin–orbit coupling is left out, and the functional describes the f moments of Cm badly, so what follows may be far from the truth.", "The chief couplings in meV, each with the first atom's number of such neighbours and how their spins lie: Mn–Cm1 −15.3 (3 at 3.43 Å, opposed); Mn–Cm2 −13.0 (3 at 3.51 Å, opposed), +1.3 (3 at 5.22 Å, parallel); Cm1–Cm2 −1.7 (1 at 4.23 Å, opposed), −1.1 (1 at 4.23 Å, opposed), −1.2 (2 at 4.27 Å, parallel); Cm1–Cm1 +0.34 (2 at 4.76 Å, parallel), −1.1 (2 at 5.47 Å, parallel). They are chosen by strength, number and nearness, and the strongest left out is Cm2–Cm2 −1.0 (2 at 5.46 Å, parallel).", "All of one atom's couplings add up to: Mn +92.1, Cm1 +15.6, Cm2 +13.2 meV. In such a sum each counts as positive where it favours this order. The model fades them out between 7 and 14 Å, and each sum is of the faded ones, though the chief couplings are given whole. In the model, parallel spins lie 27 meV per spin above this order, with the structure held.", "In the model this order is stable against every small turn, so no spiral, canting or other order lies lower.", "In a classical Monte Carlo (UppASD) it orders at 42 K, against 144 K in mean field. The Curie–Weiss temperature is −89 K for these classical spins.", "Magnons, by UppASD's linear spin-wave theory without anisotropy: their band is 35 meV wide, and long waves travel at 1.1 km/s in the fastest direction and 0.72 in the slowest.", "With the same couplings, quantum spins that all had one S would have mean-field and Curie–Weiss temperatures (S + 1)/S times as large as these classical ones. But the model's moments differ in size, and if the real spins do too, no such factor holds.", "The remaining notes are on the crystal's structure and ground state.", "Without a U, the gap in r²SCAN of a compound with moments on an open d shell can be several times too narrow."]}, "run_times": {"this_property": ["r²SCAN single point (46 atoms, 18 k-points, spin-polarised, light settings): 96 s on 16 vCPUs (Intel Xeon).", "r²SCAN single point with exchange couplings (46 atoms, 18 k-points, spin-polarised): 27 min on 32 vCPUs (Intel Xeon).", "UppASD, classical Heisenberg Monte Carlo temperature scan with the model's ground state and spin waves (14 spins and 1,114 couplings per cell, supercells of some thousands of spins): 27 s on 16 vCPUs (Intel Xeon).", "Together these used 15 vCPU-hours."]}}